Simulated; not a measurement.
{"formula": "C10H8BCl2N2", "space_group": "P-1", "property": "refractive index and optical absorption", "method": {"name": "r²SCAN+rVV10 by independent particles, moved to HSE06's gap, without excitons, local fields, phonons or spin–orbit coupling", "program": "dft", "known_error": "In our tests on three crystals of molecules or rare-gas atoms the refractive index was 6 to 9% too high, partly because their relaxed cells are denser than the measured ones."}, "notes": ["Local fields, which are strong in a molecule or a molecular ion, would lower the index most along its bonds, and can halve the birefringence.", "The onsets rest on HSE06's gap, which is too narrow in such crystals, and leave out excitons, which lower a real edge and so take back much of that error, or reverse it. In our two tests, that gap lay 0.3 and 0.4 eV above the measured edge of absorption.", "Coordinates of k are in the reciprocal axes of the conventional cell."], "caution": "Some of these results are doubtful; see the notes after them.", "structure": {"cell": {"a": 6.831, "b": 8.61, "c": 9.281, "alpha": 68.48, "beta": 77.07, "gamma": 85.9}, "sites": [["C", "2i", 0.153, 0.2011, 0.3843], ["C", "2i", 0.1732, 0.3663, 0.3601], ["C", "2i", 0.1715, 0.1509, 0.2533], ["C", "2i", 0.2049, 0.2699, 0.1016], ["C", "2i", 0.2235, 0.4366, 0.0808], ["C", "2i", 0.2665, 0.5818, 0.9415], ["C", "2i", 0.2943, 0.6045, 0.7823], ["C", "2i", 0.33, 0.8713, 0.8752], ["C", "2i", 0.3421, 0.7623, 0.6691], ["C", "2i", 0.3608, 0.897, 0.7173], ["H", "2i", 0.1239, 0.1115, 0.5045], ["H", "2i", 0.1619, 0.4116, 0.4561], ["H", "2i", 0.1571, 0.0205, 0.2705], ["H", "2i", 0.2181, 0.2359, -0.0015], ["H", "2i", 0.278, 0.4986, 0.7494], ["H", "2i", 0.34, 0.9701, 0.9191], ["H", "2i", 0.3599, 0.7814, 0.5448], ["H", "2i", 0.3985, 1.0217, 0.6319], ["B", "2i", 0.2279, 0.6695, 0.1641], ["N", "2i", 0.2082, 0.4824, 0.2117], ["N", "2i", 0.284, 0.7172, 0.9857], ["Cl", "2i", 0.0221, 0.2333, 0.7754], ["Cl", "2i", 0.4138, 0.7346, 0.2511]], "relaxed_in": "r²SCAN+rVV10", "starting_structure": "a measured one from the Crystallography Open Database"}, "values": {"refractive_index_at_long_wavelengths": 2.83, "electronic_permittivity": 8.51, "refractive_index_at_589_nm": 1.38, "refractive_index_at_589_nm_by_polarisation": {"at 52° from b": 0.94, "at 24° from a": 1.24, "at 32° from c": 1.95}, "birefringence_at_long_wavelengths": 1.7, "birefringence_at_589_nm": 1.008, "abbe_number": null, "onset_of_direct_absorption_at_1_per_μm_eV": 0.39, "onset_above_band_gap_eV": 0.07, "onset_of_direct_absorption_at_10_per_μm_eV": 0.53, "direct_absorption_at_589_nm_per_μm": 2.4, "efficiency_of_an_ideal_solar_cell_0.5_μm_thick_by_direct_absorption_percent": 3.0}, "ground_state": {"method": "r²SCAN+rVV10", "program": "dft", "energy_above_hull_meV_per_atom": 233, "magnetic_order": "none"}, "notes_on_the_results": {"notes": ["Every transition is moved up by 0.18 eV, which makes the least direct gap 0.39 eV, as in HSE06. The band gap in HSE06 is 0.32 eV, and without phonons nothing is absorbed between the two.", "The transition across r²SCAN+rVV10's least direct gap, at the zone-boundary point k = (0, 0.5, 0), is weak: its Kane energy 2|p|²/m is 0.09 eV, as a mean over polarisations. No transition at that point up to 3.0 eV higher has a mean Kane energy of 1 eV.", "Some polarisation reaches 1 per μm at 0.39 eV, but from 2.20 to 3.04 eV none does, and only at 3.82 eV do they all. The first polarisation lies at 45° from a and the last at 33° from c, 72° apart. In between, the strongest absorption falls back to 0.00 per μm, at 0.88 eV.", "Up to 7 eV, the mean ε₂, smoothed by 0.1 eV, has 6 peaks, of which the lowest in energy and the most prominent are 9.7 at 0.5 eV, 6.9 at 1.6 eV, 3.9 at 3.6 eV and 3.8 at 4.7 eV.", "Light of 589 nm lies above the direct gap, so the index there is the real part of a complex one, which we haven't tested and which can change fast with the wavelength. The mean index rises by 0.7471 from 656 to 486 nm, for an Abbe number of 0.5, which doesn't count, since the crystal absorbs at or near those wavelengths.", "The mean indices, the absorption, its onsets and the efficiency are from n and k averaged over the three principal polarisations, whose permittivities are the eigenvalues of the complex tensor. The electronic permittivity is the mean of those eigenvalues in the static limit, and so needn't be the mean index squared. At 589 nm the three polarisations have indices of 0.94, 1.24 and 1.95, and coefficients 4πk/λ of 6.0, 0.66 and 0.44 per μm. The onsets that are given for single polarisations are for linear ones, which needn't be these. Where the polarisations differ much, a real film or powder can be far from their mean, depending on its grains' size and orientation.", "Sunlight (AM1.5G) offers 68.6 mA/cm² above the band gap of 0.32 eV, of which a film 500 nm thick on a mirror, with no reflection at its front, absorbs 39.4 by direct transitions. With only the radiative loss of a perfect absorber with that gap, a film's efficiency would be 3.0%.", "At photon energies where a polarisation has a negative ε₁ and an ε₂ under 0.05, it reflects light and hardly absorbs it, so its k counts as zero in the absorption, the onsets and the efficiency. That holds for a uniform film, and for these smeared lines, which have no far tails. Lines with tails could absorb much of that light, and so could a film of very fine grains, unless all three ε₁ are negative. Counting that k would raise the efficiency from 3.0 to 3.7%.", "The remaining notes are on the crystal's structure and ground state.", "In r²SCAN+rVV10, a gap as narrow as this crystal's is often half the real one, or less."]}, "run_times": {"this_property": ["HSE06 single point with band energies, 2 runs (46 atoms, 36 k-points, bands at 7 k-points): 30 to 37 s each on 32 vCPUs (AMD EPYC).", "r²SCAN+rVV10 single point with independent-particle optics (46 atoms, 80 k-points, 192 bands, k·p interpolation between the k-points): 54 s on 16 vCPUs (AMD EPYC).", "r²SCAN+rVV10 single point with independent-particle optics (46 atoms, 80 k-points, 1 k-point for the optics, 52 empty bands): 27 s on 16 vCPUs (AMD EPYC).", "Together these used 57 vCPU-minutes."]}}